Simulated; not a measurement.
{"series": "A film of a tetragonal (P4mm) perovskite-type crystal (001), 17 cation planes thick, ending in AO, at the polar bulk's lattice, between Pt(001) electrodes, with La in place of all the outermost cations at the top face", "what_changes": "the film", "about": "These values are gathered from the members' own records, and the series may have further members that aren't given here. A pair of members is compared in the methods that have both. The methods disagree on it if two put it in opposite orders, each by more than any stated margin, and it's otherwise too close to tell if one is within that margin. Signs are counted likewise. A percentage is null where the mean size is within the margin. Agreement between methods doesn't show that they're right.", "quantities": [{"quantity": "the electron barrier at the top electrode, with the polarisation pointing away from it, with HSE06's band edges, in eV", "methods_and_checks": ["Each is a shorted, periodic stack at 0 K, relaxed in r²SCAN+rVV10 in VASP from one domain, with interfaces that the learned potential PET-MAD proposed. The other methods are single points on that structure. The electrodes are strained onto the film, by amounts and in cells that can differ between members. An alloy is one ordered arrangement. A stack with an electrode of pure Fe, Co or Ni has collinear spin, and any other has no spin, even if it's magnetic. A barrier is the distance from the Fermi level to the film's band edge, extrapolated to its outermost cations along the straight line of the electrostatic potential at its middle's atoms, whose slope is the field. In a polar (001) fluorite that line is fitted with a tail from each face, which falls to 31% a plane, so its field is the one that the middle would have without the faces' distortions. The values with HSE06's edges are r²SCAN+rVV10's, moved by HSE06's shift of the edge in the film's bulk, so for one bulk their changes are r²SCAN+rVV10's own. These ideal interfaces miss our marks against measured ones, which are rough, oxidised and full of defects. Our 52 barriers with HSE06's edges are a mean of 0.6 eV (28%) off, counting three that we couldn't calculate as wholly wrong, and their changes between electrodes 0.47 eV (94%), with 71% of signs right. In GaN the Fermi level always came out too near the valence band, by up to 1.2 eV. In our own tests, HSE06 in the whole stack differed from its edges alone by a mean of 0.15 eV, and by up to 0.7 (25%). An electrode twice as thick moved two stacks' barriers by up to 0.07 eV (3%), and Quantum ESPRESSO matched VASP's PBEsol barriers to a mean of 0.01 eV (under 1%). Faces of nearly the same energy can have very different barriers, and the search can miss a lower one. Between HfO₂, Hf₀.₅Zr₀.₅O₂ and ZrO₂ on one electrode, beyond the usual shift between those films, 30% of the barriers differed by over 0.25 eV (14% of their mean), and the worst by 2.5 eV, which can reverse the change on switching. So such a difference may come from the face that was found, and not from the film or electrode."], "members": [{"member": "BaTiO₃", "note": "Its cell has 16 Å², with an electrode strained by up to 1%. Polarised upwards: Its polarisation reversed.", "HSE06's edges on r²SCAN+rVV10's line-up": 1.41}, {"member": "PbTiO₃", "note": "Its cell has 15 Å², with an electrode strained by up to 1%. It has doubts on the k-mesh and carriers that may spill into the film in r²SCAN+rVV10. ", "HSE06's edges on r²SCAN+rVV10's line-up": 2.32}]}, {"quantity": "the electron barrier at the top electrode, with the polarisation pointing away from it, in eV", "methods_and_checks": ["Each is a shorted, periodic stack at 0 K, relaxed in r²SCAN+rVV10 in VASP from one domain, with interfaces that the learned potential PET-MAD proposed. The other methods are single points on that structure. The electrodes are strained onto the film, by amounts and in cells that can differ between members. An alloy is one ordered arrangement. A stack with an electrode of pure Fe, Co or Ni has collinear spin, and any other has no spin, even if it's magnetic. A barrier is the distance from the Fermi level to the film's band edge, extrapolated to its outermost cations along the straight line of the electrostatic potential at its middle's atoms, whose slope is the field. In a polar (001) fluorite that line is fitted with a tail from each face, which falls to 31% a plane, so its field is the one that the middle would have without the faces' distortions. These ideal interfaces miss our marks against measured ones, which are rough, oxidised and full of defects. Our 52 barriers with HSE06's edges are a mean of 0.6 eV (28%) off, counting three that we couldn't calculate as wholly wrong, and their changes between electrodes 0.47 eV (94%), with 71% of signs right. In GaN the Fermi level always came out too near the valence band, by up to 1.2 eV. In our own tests, HSE06 in the whole stack differed from its edges alone by a mean of 0.15 eV, and by up to 0.7 (25%). An electrode twice as thick moved two stacks' barriers by up to 0.07 eV (3%), and Quantum ESPRESSO matched VASP's PBEsol barriers to a mean of 0.01 eV (under 1%). Faces of nearly the same energy can have very different barriers, and the search can miss a lower one. Between HfO₂, Hf₀.₅Zr₀.₅O₂ and ZrO₂ on one electrode, beyond the usual shift between those films, 30% of the barriers differed by over 0.25 eV (14% of their mean), and the worst by 2.5 eV, which can reverse the change on switching. So such a difference may come from the face that was found, and not from the film or electrode."], "members": [{"member": "BaTiO₃", "note": "Its cell has 16 Å², with an electrode strained by up to 1%. Polarised upwards: Its polarisation reversed.", "r²SCAN+rVV10": 1.02, "PBEsol": 0.86, "LDA": 0.79, "RPBE": 0.92}, {"member": "PbTiO₃", "note": "Its cell has 15 Å², with an electrode strained by up to 1%. It has doubts on the k-mesh and carriers that may spill into the film in r²SCAN+rVV10. ", "r²SCAN+rVV10": 1.8, "PBEsol": 1.52, "LDA": 1.45, "RPBE": 1.58, "TASK": 2.12}], "agreement": {"margin": 0.05, "all methods": {"on_each_member's_sign": {"agree": 2, "disagree": 0}, "on_each_pair's_order": {"agree": 1, "disagree": 0}}, "PBEsol against r²SCAN+rVV10": {"on_each_member's_sign": {"agree": 2, "disagree": 0}, "on_each_pair's_order": {"agree": 1, "disagree": 0}, "mean_difference": -0.22, "mean_absolute_difference_as_percent_of_the_mean_size": 15.6, "mean_absolute_difference_in_changes_between_members_as_percent_of_their_mean_size": 15.4}, "LDA against r²SCAN+rVV10": {"on_each_member's_sign": {"agree": 2, "disagree": 0}, "on_each_pair's_order": {"agree": 1, "disagree": 0}, "mean_difference": -0.29, "mean_absolute_difference_as_percent_of_the_mean_size": 20.6, "mean_absolute_difference_in_changes_between_members_as_percent_of_their_mean_size": 15.4}, "RPBE against r²SCAN+rVV10": {"on_each_member's_sign": {"agree": 2, "disagree": 0}, "on_each_pair's_order": {"agree": 1, "disagree": 0}, "mean_difference": -0.16, "mean_absolute_difference_as_percent_of_the_mean_size": 11.3, "mean_absolute_difference_in_changes_between_members_as_percent_of_their_mean_size": 15.4}}}, {"quantity": "the upward polarisation in the film's middle, as a share of the bulk's at the same strain, after relaxing from the upward state", "methods_and_checks": ["Each is a shorted, periodic stack at 0 K, relaxed in r²SCAN+rVV10 in VASP from one domain, with interfaces that the learned potential PET-MAD proposed. The other methods are single points on that structure. The electrodes are strained onto the film, by amounts and in cells that can differ between members. An alloy is one ordered arrangement. A stack with an electrode of pure Fe, Co or Ni has collinear spin, and any other has no spin, even if it's magnetic. The barriers' changes on switching also miss our mark. Eight are a mean of 0.7 eV (130%) from measured ones, which is worse than guessing no change. SrRuO₃'s screening length on BaTiO₃ is 2.1 and 3.4 times two measured ones. An electrode twice as thick moved two stacks' changes by 0.05 eV (14 and 10%). Faces of nearly the same energy can have very different barriers, and the search can miss a lower one. Between HfO₂, Hf₀.₅Zr₀.₅O₂ and ZrO₂ on one electrode, beyond the usual shift between those films, 30% of the barriers differed by over 0.25 eV (14% of their mean), and the worst by 2.5 eV, which can reverse the change on switching. So such a difference may come from the face that was found, and not from the film or electrode."], "members": [{"member": "BaTiO₃", "note": "Its cell has 16 Å², with an electrode strained by up to 1%. Polarised upwards: Its polarisation reversed.", "r²SCAN+rVV10": -1.04}, {"member": "PbTiO₃", "note": "Its cell has 15 Å², with an electrode strained by up to 1%. It has doubts on the k-mesh and carriers that may spill into the film in r²SCAN+rVV10. ", "r²SCAN+rVV10": 0.64}]}, {"quantity": "the downward polarisation in the film's middle, as a share of the bulk's at the same strain, after relaxing from the downward state", "methods_and_checks": ["Each is a shorted, periodic stack at 0 K, relaxed in r²SCAN+rVV10 in VASP from one domain, with interfaces that the learned potential PET-MAD proposed. The other methods are single points on that structure. The electrodes are strained onto the film, by amounts and in cells that can differ between members. An alloy is one ordered arrangement. A stack with an electrode of pure Fe, Co or Ni has collinear spin, and any other has no spin, even if it's magnetic. The barriers' changes on switching also miss our mark. Eight are a mean of 0.7 eV (130%) from measured ones, which is worse than guessing no change. SrRuO₃'s screening length on BaTiO₃ is 2.1 and 3.4 times two measured ones. An electrode twice as thick moved two stacks' changes by 0.05 eV (14 and 10%). Faces of nearly the same energy can have very different barriers, and the search can miss a lower one. Between HfO₂, Hf₀.₅Zr₀.₅O₂ and ZrO₂ on one electrode, beyond the usual shift between those films, 30% of the barriers differed by over 0.25 eV (14% of their mean), and the worst by 2.5 eV, which can reverse the change on switching. So such a difference may come from the face that was found, and not from the film or electrode."], "members": [{"member": "BaTiO₃", "note": "Its cell has 16 Å², with an electrode strained by up to 1%. Polarised upwards: Its polarisation reversed.", "r²SCAN+rVV10": 1.05}, {"member": "PbTiO₃", "note": "Its cell has 15 Å², with an electrode strained by up to 1%. It has doubts on the k-mesh and carriers that may spill into the film in r²SCAN+rVV10. ", "r²SCAN+rVV10": 0.9}]}]}